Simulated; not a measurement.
{"formula": "MgAgGa", "space_group": "P-62m", "property": "plasma frequency and Fermi velocity", "method": {"name": "r²SCAN", "program": "The DFT code and BoltzTraP2 26.3.1", "known_error": "In our tests on 28 metals, its plasma frequencies missed the measured ones by 13% in the median and were mostly too high, most of all in the magnets Fe and FeSn, at 1.7 and 2.6 times the measured."}, "notes": ["BoltzTraP2 interpolated the bands from 726 irreducible k-points. The sums over the Fermi surface are at 300 K, without spin–orbit coupling. The plasma frequency is Drude's, unscreened. All electrons are taken to have one mean free path λ, which isn't calculated. Correlations that make electrons heavier are left out."], "caution": "The crystal's structure or ground state is in some doubt; see the notes after the results.", "values": {"plasma_frequency_eV": 5.61, "rms_fermi_velocity_1e5_m_per_s": 8.68, "resistivity_times_mean_free_path_1e-16_ohm_m2": 15.0, "lowest_plasma_frequency_eV": 5.21, "highest_plasma_frequency_eV": 6.33, "resistivity_times_mean_free_path_along_best_axis_1e-16_ohm_m2": 11.7, "resistivity_times_mean_free_path_along_worst_axis_1e-16_ohm_m2": 17.4}, "structure": {"cell": {"a": 7.673, "c": 3.121}, "sites": [["Mg", "3f", 0.3689, 0, 0], ["Ag", "1a", 0, 0, 0], ["Ag", "2d", "1/3", "2/3", 0.5], ["Ga", "3g", 0.7033, 0, 0.5]], "relaxed_in": "r²SCAN", "starting_structure": "a calculated one from the Open Quantum Materials Database"}, "ground_state": {"method": "r²SCAN", "program": "dft", "energy_above_hull_meV_per_atom": 0, "magnetic_order": "none"}, "notes_on_the_results": {"notes": ["The plasma frequency is 5.21 eV in the ab plane and 6.33 along c, with a root mean square of 5.61. On their own k-mesh, these sums have 0.28 states per eV and atom at the Fermi level.", "The resistivity times λ is 17.4 × 10⁻¹⁶ Ω m² in the ab plane and 11.7 along c, with a harmonic mean of 15.0.", "The remaining notes are on the crystal's structure and ground state.", "Learned potentials relaxed some other structures of this formula and put them higher, and DFT didn't calculate them, so one may still be lower."]}, "run_times": {"this_property": ["r²SCAN single point with band energies, 2 runs (9 atoms, 325 k-points): 19 s (bands at 56 k-points) and 29 s (bands at 132 k-points) on 4 vCPUs (AMD EPYC).", "r²SCAN single point with band energies, 5 runs (9 atoms, 325 k-points): from 13 s (bands at 285 k-points) to 21 s (bands at 726 k-points) on 16 vCPUs (AMD EPYC), summing to 81 s.", "BoltzTraP2, band interpolation and Boltzmann transport, 4 runs (9 atoms, 6 bands): from 14 s (56 irreducible k-points) to 17 s (132 irreducible k-points) on 4 vCPUs (AMD EPYC), summing to 60 s.", "Together these used 29 vCPU-minutes."]}}